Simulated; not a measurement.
{"formula": "BaGeN2", "space_group": "I-42d", "property": "lattice thermal conductivity", "of": {"temperature_K": 300}, "method": {"name": "harmonic phonons by finite displacements in r²SCAN", "program": "Our DFT code for the forces and phonopy 4.13 for the interpolation, with our own scripts for the force constants and sums", "known_error": "In our tests of r²SCAN, 11 of 136 crystals with a measured structure had an imaginary mode, and in 7 crystals whose lowest mode was at 20i to 73i cm⁻¹, VASP's lay within 9 cm⁻¹ of it."}, "notes": ["Wavevectors q are in the reciprocal axes of the conventional cell.", "The remaining notes are on the crystal's structure and ground state.", "The gap in r²SCAN is typically 20 to 30% too narrow, by our tests."], "caution": "Some of these results are doubtful; see the notes after them.", "values": {"conductivity_W_per_m_K": null}, "structure": {"cell": {"a": 5.818, "c": 7.453}, "sites": [["Ba", "4a", 0, 0, 0], ["Ge", "4b", 0, 0, 0.5], ["N", "8d", 0.3721, 0.25, 0.125]], "relaxed_in": "r²SCAN", "starting_structure": "a calculated one from the Alexandria database"}, "ground_state": {"method": "r²SCAN", "program": "our DFT code", "energy_above_hull_meV_per_atom": 60, "magnetic_order": "none"}, "notes_on_the_results": {"notes": ["No conductivity was calculated, since the Boltzmann equation needs every phonon to be real.", "There are imaginary modes at 1 of the 4 wavevectors that were calculated. The lowest calculated mode is 39i cm⁻¹ at the zone-boundary point q = (0, 0, 1). It has 67% of its kinetic energy on Ba and 24% on N, and moves the atoms mostly perpendicular to c. N moves furthest. So the crystal would distort at 0 K, unless zero-point motion prevents it. Heat can make such a structure stable, which harmonic phonons can't show.", "The remaining notes are on the crystal's structure and ground state.", "The crystal lies 60 meV per atom above another structure of this formula, one built by analogy with a form of BaSiN₂, in space group Cmce."]}, "run_times": {"this_property": ["Our DFT code, r²SCAN single point, 31 runs: from 12 s (8 atoms, 128 k-points) to 36 s (16 atoms, 64 k-points) on 4 vCPUs (Intel Xeon), summing to 15 min.", "Our DFT code, r²SCAN DFPT permittivity and Born charges with their ground state (8 atoms, 75 k-points, further k-points of its own for the field's response): 26 s on 4 vCPUs (Intel Xeon).", "phonopy, phonon spectrum and thermal properties from given force constants (8 atoms): 2 s on 4 vCPUs (Intel Xeon).", "phonopy, phonon density of states from given force constants (8 atoms): 2 s on 4 vCPUs (Intel Xeon).", "Together these used 63 vCPU-minutes."]}}